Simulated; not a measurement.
{"film": "amorphous In–Zn oxide (In:Zn = 1:5)", "defect": "one N in place of an O", "method": "Plane-wave PAW DFT in our DFT code, at the one k-point (¼, ¼, ¼) and at the film's own fixed lattice. r²SCAN found the structures, with the middle of a smooth cutoff at 330 eV in the searches and then at 540 eV. HSE06, DD-PBE0 and HISS are single points at those structures, at 510 eV. DD-PBE0 has 1/ε∞ = 0.253 of exact exchange, by the film's calculated ε∞, and HISS is a double range-separated hybrid. An even number of electrons was relaxed without spin, and then tested for a lower magnetic state in r²SCAN, but not in the hybrids. \"HSE06, relaxed\" is no single point, but has each structure converged again in HSE06. At each charge DFT relaxed starting structures about the site. Where a first round of those gave a form of the wanted sort, with an even number of electrons, a learned potential proposed more. The lowest form of that sort was taken, which needn't be the lowest in the cell. Where hops were searched, it then settled, step by step, into any lower minimum that it reaches with its charge kept, either over less than 0.2 eV or, if that minimum is no hop away, by a way no higher than its lowest hop. The film wasn't annealed about it. At −1 it's the ion N³⁻ at the chosen O's site, or within 2.5 Å of it. At 0 that N has one hole, and at +1 it's bonded to a neighbouring O, wherever the two then lie. A lone N with two holes, or one that is bonded to several O, wasn't searched. A single hole counts as trapped if two atoms have at least 0.45 of its spin in r²SCAN, by Hirshfeld's moments. r²SCAN tends to spread a hole, and to distort the film too little about it. It may find none where a hybrid would, and the hybrids' single points may bind one too weakly. That, or a missed form, would make the correlation energy U too low. A formation energy has the Fermi level at the same method's conduction edge, counts N from ½N₂ and O from ½O₂ at rest, and has Kumagai and Oba's correction for a charge's images. A level (q/q′) is the Fermi level at which those charges' lowest forms tie. Unless they say otherwise, levels are counted from the same method's conduction edge in the perfect cell, with its atoms at rest, so a positive one is in the band. The valence edge is that cell's highest filled level, and a level under it means that the holes would rather be in the band. Two charges' forms may lie at different places, and what is calculated from both then includes the energy of that move. A site that has no such form, as one that traps nothing, has no value. Two sites that lead to one form count once. Each quantity is over the sites that have it in all the methods shown, if there are at least four, and a method that lacks over a fifth of its sites isn't shown. Any groups are by the metals about the defect's anion, or for a level or a filling about the O that was taken out.", "film's_making": "The film is modelled by 6 cubic, periodic and stoichiometric cells of 150 atoms, with no surface and no hydrogen of their own. A learned potential cooled each from a melt, at 30 K/ps from 1,900 to 700 K, at no pressure. Most compositions were cooled more slowly, but those like this one then tend to crystallise. 2 more of this film's cells were dropped for beginning to crystallise. r²SCAN relaxed the cells to zero pressure, though a cube keeps a shear stress of about 1 GPa, and aged them: it put a vacancy (neutral, and +2) or a proton at each O, or a hydride beside each metal atom, relaxed, undid that and relaxed again, and kept any form that was over 0.04 eV lower with no O–O or metal–metal bond. A wider search can still find lower ones. A sputtered or ALD film isn't made so, and its structure may differ.", "known_errors": {"levels": "At 30 sites of ten such defects in three compositions, r²SCAN's search was repeated with up to twice the starts and other random shakes. Of their 55 forms, 51 kept their energy within 0.05 eV. The other four differed by 0.3 to 0.5 eV (20 to 35% of r²SCAN's mean gap), two each way, so a search can miss a lower form. In cells four times as large, relaxed again in r²SCAN at the lower cutoff and with no new search, 55 formation energies moved by 0.13 eV, and 39 levels by 0.12 (root mean squares; both about 9% of that gap). Those of charged added O, of two holes and of two trapped electrons moved by up to 0.5. At the same structures, 16 r²SCAN levels differed in VASP by 0.04 eV, and 47 formation energies by 0.08 (root mean squares; 3 and 6% of that gap). From each method's conduction edge, 27 two-electron levels of added O, and of N, F or Cl in an O's place, lay on average 0.60 eV higher in r²SCAN than in the RPA with G₀W₀'s edge, and 0.42 higher in HSE06 (20 and 14% of G₀W₀'s gap). DD-PBE0's and HISS's differed from the RPA's by 2 and 4% of it (root mean squares)."}, "lab_check": {"levels": "No energy or level of this defect in an amorphous film was compared with a measurement, so those and their trends with composition are unchecked. In crystals, the enthalpies of making Zn₃N₂, GaN and InN from their metals' oxides and N₂, with O₂ given off, were compared with measured ones, at 298 K and with r²SCAN's harmonic modes. HSE06's were 8% too low (0.39 eV for each N; a root mean square), which misses our bar of 0.2 eV, DD-PBE0's 8%, r²SCAN's 6% and HISS's 3%. HSE06's changes between metals were off by 22% of the measured changes, within our bar of 50%. In crystalline ZnO, the (0/−1) level's depth under the conduction edge was compared with a measured optical threshold. HSE06's was 45% too shallow (0.95 eV), which misses our bar of 0.3 eV, r²SCAN's 72%, DD-PBE0's 30% and HISS's 27%, though a threshold can overstate a level's depth. There HSE06 puts most of the neutral form's hole on N, as is observed. The level's change between oxides is unchecked. HSE06's gap of amorphous InGaZnO₄ is 21% under measured ones, and DD-PBE0's and HISS's are 8 to 9% over."}, "density_g/cm³": 5.92, "sites": "12 in 6 cells, each an O that was chosen at random, apart from its cell's others", "of_which_are_in_a_lower_form_of_their_cell,_to_which_the_defect_led,_and_needn't_be_typical": 1, "mean_gap_eV": {"r²SCAN": 0.93, "HSE06": 2.05, "DD-PBE0": 2.77, "HISS": 2.93, "HSE06, relaxed": 2.08}, "sites_with_a_form_from_r²SCAN's_search,_by_charge": {"+1": 12, "0": 12, "−1": 12}, "sites_with_both_even_charges,_by_the_stablest_at_the_conduction_edge": {"r²SCAN": {"−1": 12}, "HSE06": {"−1": 12}, "DD-PBE0": {"−1": 12}, "HISS": {"−1": 12}, "HSE06, relaxed": {"−1": 12}}, "the level (+1/−1) from the conduction edge, in eV": {"sites": 12, "mean": {"r²SCAN": -0.4, "HSE06": -0.58, "DD-PBE0": -0.9, "HISS": -0.96, "HSE06, relaxed": -0.6}, "standard_deviation": {"r²SCAN": 0.18, "HSE06": 0.2, "DD-PBE0": 0.2, "HISS": 0.23, "HSE06, relaxed": 0.19}, "least": {"r²SCAN": -0.69, "HSE06": -0.87, "DD-PBE0": -1.19, "HISS": -1.3, "HSE06, relaxed": -0.89}, "most": {"r²SCAN": -0.14, "HSE06": -0.25, "DD-PBE0": -0.56, "HISS": -0.54, "HSE06, relaxed": -0.27}, "HSE06's_mean_by_the_metals": {"In2Zn2": "-0.57 at 3 sites", "InZn3": "-0.72 at 3 sites", "Zn4": "-0.57 at 5 sites"}}, "the level (+1/0) from the conduction edge, in eV": {"sites": 10, "mean": {"r²SCAN": -0.45, "HSE06": -0.39, "DD-PBE0": -0.71, "HISS": -0.82, "HSE06, relaxed": -0.42}, "standard_deviation": {"r²SCAN": 0.3, "HSE06": 0.33, "DD-PBE0": 0.33, "HISS": 0.36, "HSE06, relaxed": 0.32}, "least": {"r²SCAN": -0.87, "HSE06": -0.93, "DD-PBE0": -1.25, "HISS": -1.42, "HSE06, relaxed": -0.93}, "most": {"r²SCAN": 0.04, "HSE06": 0.13, "DD-PBE0": -0.18, "HISS": -0.19, "HSE06, relaxed": 0.1}, "HSE06's_mean_by_the_metals": {"In2Zn2": "-0.43 at 3 sites", "Zn4": "-0.39 at 4 sites"}}, "the level (0/−1) from the conduction edge, in eV": {"sites": 10, "mean": {"r²SCAN": -0.29, "HSE06": -0.71, "DD-PBE0": -1.02, "HISS": -1.04, "HSE06, relaxed": -0.71}, "standard_deviation": {"r²SCAN": 0.1, "HSE06": 0.15, "DD-PBE0": 0.15, "HISS": 0.2, "HSE06, relaxed": 0.14}, "least": {"r²SCAN": -0.42, "HSE06": -0.86, "DD-PBE0": -1.17, "HISS": -1.28, "HSE06, relaxed": -0.88}, "most": {"r²SCAN": -0.1, "HSE06": -0.47, "DD-PBE0": -0.78, "HISS": -0.72, "HSE06, relaxed": -0.48}, "HSE06's_mean_by_the_metals": {"In2Zn2": "-0.70 at 3 sites", "Zn4": "-0.71 at 4 sites"}}, "the level (+1/−1) over the valence edge, in eV": {"sites": 12, "mean": {"r²SCAN": 0.52, "HSE06": 1.47, "DD-PBE0": 1.87, "HISS": 1.97, "HSE06, relaxed": 1.48}, "standard_deviation": {"r²SCAN": 0.2, "HSE06": 0.22, "DD-PBE0": 0.22, "HISS": 0.25, "HSE06, relaxed": 0.22}, "least": {"r²SCAN": 0.23, "HSE06": 1.17, "DD-PBE0": 1.57, "HISS": 1.62, "HSE06, relaxed": 1.18}, "most": {"r²SCAN": 0.85, "HSE06": 1.82, "DD-PBE0": 2.22, "HISS": 2.39, "HSE06, relaxed": 1.83}, "HSE06's_mean_by_the_metals": {"In2Zn2": "1.52 at 3 sites", "InZn3": "1.27 at 3 sites", "Zn4": "1.48 at 5 sites"}}, "the level (+1/0) over the valence edge, in eV": {"sites": 10, "mean": {"r²SCAN": 0.48, "HSE06": 1.66, "DD-PBE0": 2.07, "HISS": 2.12, "HSE06, relaxed": 1.67}, "standard_deviation": {"r²SCAN": 0.33, "HSE06": 0.35, "DD-PBE0": 0.35, "HISS": 0.39, "HSE06, relaxed": 0.34}, "least": {"r²SCAN": -0.01, "HSE06": 1.03, "DD-PBE0": 1.42, "HISS": 1.4, "HSE06, relaxed": 1.06}, "most": {"r²SCAN": 1.03, "HSE06": 2.25, "DD-PBE0": 2.66, "HISS": 2.84, "HSE06, relaxed": 2.24}, "HSE06's_mean_by_the_metals": {"In2Zn2": "1.65 at 3 sites", "Zn4": "1.67 at 4 sites"}}, "the level (0/−1) over the valence edge, in eV": {"sites": 10, "mean": {"r²SCAN": 0.65, "HSE06": 1.35, "DD-PBE0": 1.75, "HISS": 1.9, "HSE06, relaxed": 1.37}, "standard_deviation": {"r²SCAN": 0.11, "HSE06": 0.17, "DD-PBE0": 0.17, "HISS": 0.21, "HSE06, relaxed": 0.16}, "least": {"r²SCAN": 0.5, "HSE06": 1.14, "DD-PBE0": 1.53, "HISS": 1.6, "HSE06, relaxed": 1.2}, "most": {"r²SCAN": 0.82, "HSE06": 1.69, "DD-PBE0": 2.1, "HISS": 2.36, "HSE06, relaxed": 1.7}, "HSE06's_mean_by_the_metals": {"In2Zn2": "1.39 at 3 sites", "Zn4": "1.35 at 4 sites"}}, "the correlation energy U, which is the second electron's level less the first's, in eV": {"sites": 10, "mean": {"r²SCAN": 0.17, "HSE06": -0.31, "DD-PBE0": -0.31, "HISS": -0.22, "HSE06, relaxed": -0.3}, "standard_deviation": {"r²SCAN": 0.3, "HSE06": 0.33, "DD-PBE0": 0.34, "HISS": 0.38, "HSE06, relaxed": 0.32}, "least": {"r²SCAN": -0.36, "HSE06": -0.86, "DD-PBE0": -0.86, "HISS": -0.9, "HSE06, relaxed": -0.83}, "most": {"r²SCAN": 0.67, "HSE06": 0.35, "DD-PBE0": 0.36, "HISS": 0.54, "HSE06, relaxed": 0.34}, "HSE06's_mean_by_the_metals": {"In2Zn2": "-0.27 at 3 sites", "Zn4": "-0.32 at 4 sites"}}, "the formation energy at charge +1, in eV": {"sites": 12, "mean": {"r²SCAN": 5.07, "HSE06": 5.23, "DD-PBE0": 5.56, "HISS": 5.82, "HSE06, relaxed": 5.23}, "standard_deviation": {"r²SCAN": 0.36, "HSE06": 0.4, "DD-PBE0": 0.4, "HISS": 0.44, "HSE06, relaxed": 0.4}, "least": {"r²SCAN": 4.39, "HSE06": 4.5, "DD-PBE0": 4.82, "HISS": 5.0, "HSE06, relaxed": 4.51}, "most": {"r²SCAN": 5.53, "HSE06": 5.73, "DD-PBE0": 6.07, "HISS": 6.4, "HSE06, relaxed": 5.73}}, "the formation energy at charge 0, in eV": {"sites": 10, "mean": {"r²SCAN": 4.53, "HSE06": 4.74, "DD-PBE0": 4.75, "HISS": 4.89, "HSE06, relaxed": 4.72}, "standard_deviation": {"r²SCAN": 0.12, "HSE06": 0.13, "DD-PBE0": 0.13, "HISS": 0.14, "HSE06, relaxed": 0.13}, "least": {"r²SCAN": 4.37, "HSE06": 4.6, "DD-PBE0": 4.61, "HISS": 4.77, "HSE06, relaxed": 4.58}, "most": {"r²SCAN": 4.71, "HSE06": 4.93, "DD-PBE0": 4.95, "HISS": 5.15, "HSE06, relaxed": 4.92}, "HSE06's_mean_by_the_metals": {"In2Zn2": "4.69 at 3 sites", "Zn4": "4.83 at 4 sites"}}, "the formation energy at charge −1, in eV": {"sites": 12, "mean": {"r²SCAN": 4.26, "HSE06": 4.06, "DD-PBE0": 3.76, "HISS": 3.9, "HSE06, relaxed": 4.03}, "standard_deviation": {"r²SCAN": 0.19, "HSE06": 0.22, "DD-PBE0": 0.22, "HISS": 0.25, "HSE06, relaxed": 0.22}, "least": {"r²SCAN": 4.0, "HSE06": 3.8, "DD-PBE0": 3.5, "HISS": 3.64, "HSE06, relaxed": 3.78}, "most": {"r²SCAN": 4.61, "HSE06": 4.46, "DD-PBE0": 4.17, "HISS": 4.43, "HSE06, relaxed": 4.44}, "HSE06's_mean_by_the_metals": {"InZn3": "3.95 at 3 sites", "Zn4": "4.20 at 3 sites"}}, "the energy of filling the same site's vacancy from ½N₂, from charge 0 to −1, with electrons at the conduction edge, in eV": {"sites": 9, "mean": {"r²SCAN": 0.63, "HSE06": 0.64, "DD-PBE0": 0.32, "HISS": 0.04, "HSE06, relaxed": 0.62}, "standard_deviation": {"r²SCAN": 0.36, "HSE06": 0.39, "DD-PBE0": 0.39, "HISS": 0.45, "HSE06, relaxed": 0.39}, "least": {"r²SCAN": 0.11, "HSE06": 0.08, "DD-PBE0": -0.24, "HISS": -0.52, "HSE06, relaxed": 0.06}, "most": {"r²SCAN": 1.23, "HSE06": 1.26, "DD-PBE0": 0.95, "HISS": 0.79, "HSE06, relaxed": 1.23}, "note": "Those that have it needn't be typical."}, "the energy of filling the same site's vacancy from ½N₂, from charge +2 to −1, with electrons at the conduction edge, in eV": {"sites": 9, "mean": {"r²SCAN": 1.37, "HSE06": 0.96, "DD-PBE0": 0.02, "HISS": -0.18, "HSE06, relaxed": 0.9}, "standard_deviation": {"r²SCAN": 0.66, "HSE06": 0.72, "DD-PBE0": 0.72, "HISS": 0.82, "HSE06, relaxed": 0.71}, "least": {"r²SCAN": 0.68, "HSE06": 0.23, "DD-PBE0": -0.73, "HISS": -1.14, "HSE06, relaxed": 0.15}, "most": {"r²SCAN": 2.32, "HSE06": 2.03, "DD-PBE0": 1.09, "HISS": 1.18, "HSE06, relaxed": 1.91}, "note": "Those that have it needn't be typical."}}